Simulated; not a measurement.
{"formula": "Li2IrO3", "space_group": "P-1", "property": "relaxed structure and formation energy", "method": {"name": "r²SCAN", "program": "our DFT code", "known_error": "On oxides and halides in our tests, it missed measured formation enthalpies by 0.07 eV per atom and volumes by 1% on average. Its competing phases and elements may have used any of our builds. Put on one zero, their energies agreed within 0.13 meV per atom in nine of ten, but about one magnetic run in fifty ended in another state."}, "notes": ["A learned potential took the relaxation's first steps, and DFT finished it. No distortion of lower symmetry was looked for, except any that an order of spins or orbitals brings, so the crystal may be unstable against one.", "The values with spin–orbit coupling rest on a further run, with no atom moved. All the others leave it out. In our tests on six compounds, our DFT code and VASP differed by 0.01 eV per atom on average in the coupling's effect on the formation energy.", "The hull is built from a list of measured and predicted phases of these elements, in the same method. Most of those were relaxed by a learned potential and then loosely by DFT, which in a few left the potential's cell as it was.", "In our tests the cohesive energies of 22 transition metals missed by 0.4 eV per atom on average, and a compound carries its elements' errors in proportion.", "A label such as Li1 counts that element's sites, in the structure's order.", "The formation energy is relative to bcc Li, fcc Ir and O₂ molecules."], "caution": "Some of these results are doubtful; see the notes after them.", "values": {"formation_energy_eV_per_atom": -1.558, "energy_above_hull_meV_per_atom": 0, "cohesive_energy_eV_per_atom": 4.69, "band_gap_eV": 0.53, "gap_is_direct": false, "least_direct_gap_eV": 0.55, "density_g_per_cm3": 7.91, "volume_Å3_per_atom": 8.89, "magnetic_order": "none", "formation_energy_with_spin_orbit_eV_per_atom": -1.572, "band_gap_with_spin_orbit_eV": 0.52, "least_direct_gap_with_spin_orbit_eV": 0.52, "dimensions_of_bonding": 3, "is_polar": false, "nearest_neighbours_Å": {"Li–O": 1.98, "Ir–O": 2.0}, "neighbours": {"Li1": "6 O (2 at 2.00, 2 at 2.01 and 2 at 2.13 Å) [LiO₆ octahedron, angles 87 to 93°]", "Li2": "6 O (2 at 1.98, 2 at 2.07 and 2 at 2.27 Å) [LiO₆ octahedron, uneven bonds, angles 85 to 95°]", "Li3": "6 O at 2.00 to 2.26 Å [LiO₆ octahedron, uneven bonds, angles 84 to 98°]", "Ir": "6 O at 2.00 to 2.07 Å and 1 Ir at 2.59 Å [IrO₆ octahedron, angles 81 to 100°]", "O1 and O2": "2 Ir at 2.00 to 2.07 Å and 4 Li at 2.00 to 2.27 Å", "O3": "4 Li at 1.98 to 2.26 Å and 2 Ir at 2.02 Å"}, "shortest_distances_of_other_pairs_Å": {"Li–Li": 2.79, "Li–Ir": 2.9}, "lowest_mixture_of_other_formulas": [{"formula": "Li3IrO4", "space_group": "C2/m", "share_of_atoms": 0.889, "formation_energy_eV_per_atom": -1.658, "structure_is_from": "OQMD"}, {"formula": "IrO2", "space_group": "P4_2/mnm", "share_of_atoms": 0.083, "formation_energy_eV_per_atom": -0.949, "structure_is_from": "the Materials Project"}, {"formula": "Ir", "share_of_atoms": 0.028}], "energy_above_that_mixture_meV_per_atom": -5}, "measured": ["Measured on Li2IrO3 (C2/m): band gap 0.34 eV (optical conductivity onset)."], "structure": {"cell": {"a": 4.952, "b": 4.963, "c": 5.068, "alpha": 81.32, "beta": 71.82, "gamma": 64.43}, "sites": [["Li", "1a", 0, 0, 0], ["Li", "1f", 0.5, 0, 0.5], ["Li", "2i", 0.1515, 0.6838, 0.5028], ["Ir", "2i", 0.3464, 0.346, 0.998], ["O", "2i", 0.0729, 0.3467, 0.7792], ["O", "2i", 0.2692, 0.0051, 0.2212], ["O", "2i", 0.4084, 0.6799, 0.74]], "relaxed_in": "r²SCAN", "before_relaxation": {"source": "a calculated one from the Open Quantum Materials Database", "space_group": "C2/m", "cell": {"a": 5.083, "b": 8.891, "c": 5.096, "beta": 109.39}, "sites": [["Li", "2a", 0, 0, 0], ["Li", "2d", 0, 0.5, 0.5], ["Li", "4g", 0, 0.3411, 0], ["Ir", "4h", 0, 0.1682, 0.5], ["O", "4i", 0.2366, 0, 0.7368], ["O", "8j", 0.2483, 0.1704, 0.2579]]}}, "notes_on_the_results": {"notes": ["With a gap as narrow as this crystal's, r²SCAN can put the wrong valley lowest, as it does in Ge.", "The crystal's relaxation began in space group C2/m with 12 atoms in the primitive cell, and didn't keep that symmetry.", "Another structure of this formula, one built by analogy with a form of Li₂RhO₃, in space group C2/m, lies 1 meV per atom above the crystal, which counts as a tie, and has nearly the same volume.", "No moments survive from a start with parallel spins.", "The band gap is indirect, from a point near k = (−0.18, 0.24, 0.34) to the zone-boundary point k = (0, 0.5, 0.5). The least direct gap lies at the zone-boundary point k = (0, 0.5, 0.5). Here k is in the reciprocal axes of the conventional cell.", "In our tests on compounds of Rh, Ir, Pd, Pt or Au with oxygen or a halogen, so narrow a gap in r²SCAN was typically 45 to 65% narrower than HSE06's, which may itself be too wide."]}, "run_times": {"relaxation_and_ground_state": ["Our DFT code, r²SCAN single point, 9 runs: from 8 s (12 atoms, 192 k-points, light settings) to 46 s (12 atoms, 480 k-points) on 4 vCPUs, summing to 3.3 min.", "Our DFT code, r²SCAN single point, 17 runs (spin-polarised): from 5 s (12 atoms, 288 k-points, light settings) to 37 s (48 atoms, 72 k-points, light settings) on 16 vCPUs, summing to 4.0 min.", "Our DFT code, r²SCAN relaxation, 6 runs: from 9 s (12 atoms, 360 k-points, 6 steps) to 98 s (24 atoms, 192 k-points, spin-polarised, 13 steps) on 16 vCPUs, summing to 4.7 min.", "Our DFT code, r²SCAN relaxation (12 atoms, 180 k-points, 2 steps): 37 s on 4 vCPUs (Intel Xeon).", "Our DFT code, r²SCAN single point (12 atoms, 192 k-points, spin-polarised, light settings): 84 s on 4 vCPUs (AMD EPYC).", "Our DFT code, r²SCAN single point with band energies, 3 runs (12 atoms, 252 k-points): from 15 s (bands at 39 k-points) to 59 s (bands at 576 k-points) on 4 vCPUs (Intel Xeon), summing to 1.8 min.", "Our DFT code, r²SCAN+SOC single point with band energies (12 atoms, 5×5×5 k-mesh, bands at 14 k-points): 50 s on 4 vCPUs (Intel Xeon).", "Together these used 2.8 vCPU-hours."]}}